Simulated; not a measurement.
{"formula": "MgCoNiSn", "space_group": "F-43m", "property": "optical response and colour of a metal", "method": {"name": "r²SCAN", "program": "dft", "known_error": "In our tests on 21 metals, its reflectance near 633 nm missed the measured one by 4 percentage points in the median, but by 19 to 28 in copper, TiN and AuAl₂, and in an earlier test by 38 in VN."}, "notes": ["The spectrum is that of independent particles, without local fields or spin–orbit coupling. The free electrons' damping isn't calculated, but taken as 0.1 eV. The transitions between bands are smeared by 0.1 eV, and their lifetimes, which would smooth peaks and dips, are left out.", "A reflectance is a flat surface's at normal incidence, and the colour is that of its mirror reflection in daylight. They and ε are means over polarisations. The film is free-standing and has that mean ε, and the sunlight is AM1.5G. The sphere is far smaller than the wavelength, and a value for a range is a mean over photon energy. The dip is the lowest clear local minimum from 390 to 750 nm, and its place is only rough.", "These are the figures of the magnetic order that is given, and can change much with that order. The plasma energy and colour can be far off if the moments are false.", "The lowest plasmon is taken as the first energy at which ε₁ rises through zero with an ε₂ under 2, or under 5 if that zero is sharp. The strongest peak of energy loss can lie far higher. Over 8 eV ε₁ often grazes zero, so the plasmon can be many eV wide, and another zero could have counted. Its energy hasn't been tested against measurement.", "The remaining notes are on the crystal's structure and ground state.", "r²SCAN puts the magnetic metals Cr, Fe and Co too low in energy beside many of their compounds, so one that has been made can seem unstable, most of all where that element is among its competing phases.", "r²SCAN can give a metal moments that are too large, or that the real one lacks, and can choose the wrong order."], "caution": "The crystal's structure or ground state is in some doubt; see the notes after the results.", "values": {"unscreened_plasma_energy_of_free_electrons_eV": 5.74, "lowest_plasmon_eV": 15.73, "interband_onset_eV": null, "reflectance_percent": {"450 nm": 47, "550 nm": 43, "633 nm": 48, "650 nm": 49}, "permittivity_at_633_nm": {"ε1": 0.68, "ε2": 15}, "dip_in_reflectance": {"wavelength_nm": 570, "reflectance_percent": 41}, "interband_ε2": {"0.5 eV": 15, "0.75 eV": 11, "1 eV": 5.8, "1.25 eV": 8.1, "1.5 eV": 11, "2 eV": 14, "3 eV": 11, "5 eV": 8.6}, "colour_CIELAB": {"L*": 72, "a*": 1, "b*": -3, "C*": 3}, "sunlight_absorbed_by_an_opaque_piece_percent": 46, "daylight_through_a_10_nm_film_percent": 31, "absorption_of_a_small_sphere_in_water_um2_per_um3": {"400 to 700 nm": 17, "700 to 1350 nm": 9.6}, "mean_interband_ε2_from_800_to_2500_nm": 9.0}, "structure": {"cell": {"a": 6.132}, "sites": [["Mg", "4a", 0, 0, 0], ["Co", "4c", 0.25, 0.25, 0.25], ["Ni", "4d", 0.75, 0.75, 0.75], ["Sn", "4b", 0.5, 0.5, 0.5]], "relaxed_in": "r²SCAN", "starting_structure": "a calculated one from the Open Quantum Materials Database"}, "ground_state": {"method": "r²SCAN", "program": "dft", "energy_above_hull_meV_per_atom": 80, "magnetic_order": "ferromagnetic", "kind_of_order_is_decided_in_this_method": false}, "notes_on_the_results": {"notes": ["The mean ε₁ first rises through zero at 1.39 eV, but with an ε₂ of 11 that is too damped to count as a plasmon. The lowest zero that is sharp, or has little loss, is the plasmon at 15.73 eV.", "Up to 8 eV, the mean ε₂ of the transitions between bands has local peaks of 17 at 1.8 eV, 16 at 2.4 eV, 12 at 3.7 eV and 10 at 6.0 eV. It is already over 1 at 0.3 eV, the lowest energy that is looked at, so no onset is given. A clear window, in which it stays under 1 just above the plasmon, is looked for only where the plasmon lies under 5 eV.", "Between 0.5 and 5 eV, a small sphere of it in water absorbs with its most prominent peak at 3.16 eV, where its cross-section for each volume is 29 μm² per μm³ and ε is 0.98 + 9.4i. By 5 eV that cross-section has risen further, to 56. The sphere's plasmon needs ε₁ near −3.5 and a small ε₂.", "The remaining notes are on the crystal's structure and ground state.", "The magnetic order is undecided, since the lowest states are too close to rank with confidence."]}, "run_times": {"this_property": ["r²SCAN single point with independent-particle optics (4 atoms, 16×16×16 k-mesh, 60 bands, k·p interpolation between the k-points, spin-polarised): 90 s on 4 vCPUs (AMD EPYC)."]}}